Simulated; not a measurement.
{"formula": "K5BiO5", "space_group": "C2/c", "property": "refractive index and optical absorption", "method": {"name": "r²SCAN by independent particles, moved to HSE06's gap, without excitons, local fields, phonons or spin–orbit coupling", "program": "dft", "known_error": "In our tests on 54 crystals with direct gaps over 1.2 eV, it missed the refractive index measured below the gap by 3% on average, while Abbe numbers were about a quarter too high, and absorption near the edge was often only half the measured."}, "notes": ["If p, d or f levels of Bi form a band edge, spin–orbit coupling mixes them, which can brighten a weak or forbidden transition, though not one that parity forbids, and can shrink the spread between polarisations.", "The onsets share the error of HSE06's gap. In our tests on 150 semiconductors to which it gave 1 to 4 eV, HSE06 missed the measured gap by 0.3 eV on average, and was up to about 1 eV too narrow in ionic ones.", "The remaining notes are on the crystal's structure and ground state.", "The gap in r²SCAN is typically 20 to 30% too narrow, by our tests."], "values": {"refractive_index_at_long_wavelengths": 1.75, "electronic_permittivity": 3.06, "refractive_index_at_589_nm": 1.81, "refractive_index_at_589_nm_by_polarisation": {"at 42° from a": 1.78, "along b": 1.81, "at 24° from c": 1.84}, "birefringence_at_long_wavelengths": 0.046, "birefringence_at_589_nm": 0.06, "abbe_number": 16, "onset_of_direct_absorption_at_1_per_μm_eV": 3.34, "onset_above_band_gap_eV": 0.3, "onset_of_direct_absorption_at_10_per_μm_eV": 3.84, "direct_absorption_at_589_nm_per_μm": 0, "efficiency_of_an_ideal_solar_cell_0.5_μm_thick_by_direct_absorption_percent": 1.9}, "structure": {"cell": {"a": 6.968, "b": 11.784, "c": 11.006, "beta": 107.97}, "sites": [["K", "4e", 0, 0.0596, 0.25], ["K", "8f", 0.1031, 0.1385, 0.5396], ["K", "8f", 0.1237, 0.4084, 0.099], ["Bi", "4e", 0, 0.6525, 0.25], ["O", "4e", 0, 0.8289, 0.25], ["O", "8f", 0.1615, 0.3502, 0.6157], ["O", "8f", 0.2252, 0.4418, 0.878]], "relaxed_in": "r²SCAN", "starting_structure": "a guess, made by putting other elements into another crystal's structure, and relaxing or resizing it with learned potentials"}, "ground_state": {"method": "r²SCAN", "program": "dft", "energy_above_hull_meV_per_atom": 0, "magnetic_order": "none"}, "notes_on_the_results": {"notes": ["Every transition is moved up by 1.04 eV, which makes the least direct gap 3.04 eV, as in HSE06. That is also its band gap.", "The transition across r²SCAN's least direct gap, at Γ, is forbidden or nearly so: its Kane energy 2|p|²/m is under 0.01 eV. The first transition at that point whose mean Kane energy is 1 eV or more lies 2.84 eV higher.", "Some polarisation reaches 1 per μm at 3.31 eV, and at 3.48 eV all of them do, a spread of 0.18 eV. The first polarisation lies at 32° from a and the last at 53° from c, 87° apart.", "Up to 10 eV, the mean ε₂, smoothed by 0.1 eV, has peaks of 2.6 at 4.3 eV, 5.4 at 6.7 eV, 2.7 at 8.4 eV and 2.9 at 9.4 eV.", "Sunlight (AM1.5G) offers 1.6 mA/cm² above the band gap of 3.04 eV, of which a film 500 nm thick on a mirror, with no reflection at its front, absorbs 0.8. With only the radiative loss of a perfect absorber with that gap, a film's efficiency would be 1.9%."]}, "run_times": {"this_property": ["HSE06 single point with band energies (22 atoms, 24 k-points, bands at 2 k-points): 27 s on 16 vCPUs (AMD EPYC).", "r²SCAN single point with independent-particle optics (22 atoms, 45 k-points, 174 bands, k·p interpolation between the k-points): 2.4 min on 4 vCPUs (Intel Xeon).", "r²SCAN single point with independent-particle optics (22 atoms, 45 k-points, 1 k-point for the optics, 35 empty bands): 71 s on 4 vCPUs (Intel Xeon).", "Together these used 22 vCPU-minutes."]}}